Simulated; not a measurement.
{"formula": "ReGa3", "space_group": "P4_2/mnm", "property": "relaxed structure and formation energy", "method": {"name": "r²SCAN", "program": "our DFT code", "known_error": "On alloys and other crystals with few anions or none in our tests, it missed measured formation enthalpies by 0.05 eV per atom and volumes by 1.5% on average."}, "notes": ["A learned potential took the relaxation's first steps, and DFT finished it. No distortion of lower symmetry was looked for, except any that an order of spins or orbitals brings, so the crystal may be unstable against one.", "The values with spin–orbit coupling rest on a further run, with no atom moved. All the others leave it out. In our tests on six compounds, our DFT code and VASP differed by 0.01 eV per atom on average in the coupling's effect on the formation energy.", "The hull is built from a list of measured and predicted phases of these elements, in the same method. Most of those were relaxed by a learned potential and then loosely by DFT, which in a few left the potential's cell as it was.", "In our tests the cohesive energies of 22 transition metals missed by 0.4 eV per atom on average, and a compound carries its elements' errors in proportion.", "The states at the Fermi level are averaged over about 0.1 eV.", "A label such as Ga1 counts that element's sites, in the structure's order.", "The formation energy is relative to hcp Re and α-Ga.", "Our list of phases has no other structure of this formula, so none was compared."], "structure": {"cell": {"a": 6.467, "c": 7.037}, "sites": [["Re", "4f", 0.1433, 0.1433, 0], ["Ga", "4c", 0, 0.5, 0], ["Ga", "8j", 0.3333, 0.3333, 0.2561]], "relaxed_in": "r²SCAN", "before_relaxation": {"source": "a calculated one from the Materials Project", "space_group": "P4_2/mnm", "cell": {"a": 6.476, "c": 7.028}, "sites": [["Re", "4f", 0.1436, 0.1436, 0], ["Ga", "4c", 0, 0.5, 0], ["Ga", "8j", 0.333, 0.333, 0.2565]]}}, "values": {"formation_energy_eV_per_atom": -0.096, "energy_above_hull_meV_per_atom": 40, "cohesive_energy_eV_per_atom": 4.11, "band_gap_eV": 0.0, "states_at_fermi_level_per_eV_per_atom": 0.53, "unenhanced_sommerfeld_coefficient_mJ_per_K2_per_mol_of_atoms": 1.24, "density_g_per_cm3": 8.92, "volume_Å3_per_atom": 18.39, "magnetic_order": "none", "formation_energy_with_spin_orbit_eV_per_atom": -0.082, "band_gap_with_spin_orbit_eV": 0.0, "states_at_fermi_level_with_spin_orbit_per_eV_per_atom": 0.48, "dimensions_of_bonding": 3, "is_polar": false, "nearest_neighbours_Å": {"Re–Ga": 2.49}, "neighbours": {"Re": "8 Ga (2 at 2.49, 2 at 2.50 and 4 at 2.64 Å) and 1 Re at 2.62 Å", "Ga1": "2 Re at 2.49 Å (180° apart) and 8 Ga (4 at 2.96 and 4 at 3.01 Å)", "Ga2": "3 Re (1 at 2.50 and 2 at 2.64 Å) and 5 Ga (2 at 2.96, 2 at 3.01 and 1 at 3.05 Å)"}, "lowest_mixture_of_other_formulas": [{"formula": "ReGa4", "space_group": "Im-3m", "share_of_atoms": 0.938, "formation_energy_eV_per_atom": -0.145, "structure_is_by_analogy": true}, {"formula": "Re", "share_of_atoms": 0.062}], "energy_above_that_mixture_meV_per_atom": 40}, "notes_on_the_results": {"notes": ["The relaxed crystal is itself among the listed phases, one from the Materials Project, and the Materials Project or the COD lists a sample in its space group.", "No lower state came from starting with parallel or opposed spins."]}, "run_times": {"relaxation_and_ground_state": ["Our DFT code, r²SCAN single point, 6 runs (16 atoms): from 18 s (108 k-points, light settings) to 1.8 min (108 k-points, spin-polarised, light settings) on 4 vCPUs, summing to 4.4 min.", "Our DFT code, r²SCAN single point, 5 runs (spin-polarised, light settings): from 41 s (32 atoms, 54 k-points) to 62 s (16 atoms, 108 k-points) on 16 vCPUs, summing to 4.0 min.", "Our DFT code, r²SCAN relaxation (16 atoms, 128 k-points, 4 steps): 21 s on 16 vCPUs (AMD EPYC).", "Our DFT code, r²SCAN single point with band energies (16 atoms, 150 k-points, bands at 98 k-points): 11 s on 16 vCPUs (AMD EPYC).", "Our DFT code, r²SCAN single point with density of states (16 atoms, 64 k-points, 512-point k-mesh for the density of states): 14 s on 16 vCPUs (AMD EPYC).", "Our DFT code, r²SCAN+SOC single point with density of states (16 atoms, 64 k-points, 512-point k-mesh for the density of states): 2.2 min on 16 vCPUs (AMD EPYC).", "Together these used 2.1 vCPU-hours."]}}